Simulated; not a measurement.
{"material": "amorphous SiO₂/largely crystalline HfO₂ with an oxide layer of 75% Lu and 25% Ge", "family": "dipole layers between amorphous silica and largely crystalline hafnia", "design": {"dopant": "Ge", "codopant": "Lu", "share": 75}, "added_cations_1e14_per_cm2": {"Ge": 1.81, "Lu": 5.44}, "method": "Learned potentials made this structure. NEP89 quenched the two films, and PET-MAD relaxed them, and then, with every mass set to 25 u, melted the middle of the stack at 5000 K, held it at 3200 K for 4.5 ps, cooled it to 1400 K in 9 ps and then to 100 K, and relaxed it. r²SCAN at 500 eV (PAW, Γ point, dipole correction) then relaxed it for up to 12 steps, towards 0.12 eV/Å. Atoms tagged 0 stayed where the potentials put them, and those tagged 2 moved as one body. The undoped stacks' and crystalline oxides' values were calculated beforehand in the DFT code, with the same PAW files. A threshold shift is the vacuum step of a blank, which is the same stack with a layer of HfO₂, less this stack's.", "check_against_measurements": "This method missed its check: for six elements, differences between mean shifts were 0.32 V off, where 0.25 was allowed and predicting no change gives 0.44. That supports a large change's direction, and not its size. The other quantities are unchecked. No measured shift was compared for Ge. No measured shift was compared for Lu.", "limits": "There is no silicon channel, gate metal or fixed charge, and the layer was put at the interface by hand. The potentials have no explicit long-range electrostatics. PET-MAD's energies favour large dipoles more than r²SCAN's do, so it probably exaggerates differences between layers. The slab's free faces can set its gap. The melt's height is fixed by an assumed volume for each oxide, which the added thickness mostly repeats.", "note": "This is one small glass. Its step scatters from glass to glass by 0.6 to 1.2 V, depending on the layer, so only the mean of many is a prediction. A state's shares are as the DFT code divides it among the atoms, and another division would give other shares.", "zero_of_the_shifts": "The blank only adds HfO₂ to HfO₂, which should shift nothing, yet its vacuum step lies 0.26 ± 0.05 V from that of the stack with no layer, for an unknown cause. So the zero of these shifts is unsure by about that much, and those from the blank were mostly more negative than the measured ones. This layer's mean shift is negative from the blank and positive from the stack with no layer, so the calculation doesn't show which way it moves a threshold.", "threshold_shift_of_all_cells_V": {"mean": -0.256, "standard_error": 0.082, "cells": 127, "mean_from_the_stack_with_no_layer": 0.015}, "r2SCAN": {"vacuum_step_hafnia_less_silica_eV": -1.623, "slab_gap_eV": 3.85, "highest_filled_state_shares": {"O": 0.91, "Si": 0.03, "Hf": 0.01, "Lu": 0.05, "Ge": 0.0}, "lowest_empty_state_shares": {"O": 0.42, "Si": 0.0, "Hf": 0.56, "Lu": 0.0, "Ge": 0.02}, "threshold_shift_V": -0.003, "largest_force_left_eV_per_angstrom": 0.455, "dopants": {"Ge": {"effective_coordination_number": 3.96, "oxygen_bond_angstrom": 1.77, "share_of_its_oxygens_on_Si": 0.0, "share_of_its_oxygens_on_Hf": 0.75}, "Lu": {"effective_coordination_number": 5.2, "oxygen_bond_angstrom": 2.208, "share_of_its_oxygens_on_Si": 0.46, "share_of_its_oxygens_on_Hf": 0.54}}, "Si_O_Si_bridges": 42, "oxygens_on_one_Si": 12, "O_O_bonds": 0}, "structure_from_the_learned_potentials": {"cell_angstrom": [10.5, 10.5, 29.0], "elements": "O O O Si O Si Si Si O O O O O O Si O Si Si O O O O O O Si O Si O O Si Si Si O Si O O O Si Si O O O O O O O O Si O O O Si O Si O O O O O O Si O Si O Si O Si O Si O Si O O O O O O O Hf O O O O O O Hf Hf Hf O Hf O Hf O O Hf O O O O O O O O O O Hf O O Hf O O O O Hf O Hf Hf O O O O Hf O Hf O O Hf O O O Hf Hf O O Hf Hf Hf Hf O Hf Hf O O Hf Lu O Lu Lu O O O O Lu O O O O O Ge Lu Ge O Lu O O", "tags": "101000111111111001111000110001010101111100111011101011100000001001110000112112112122122211111222121211211222112211112222212112211111212222212221111111111111111111111", "positions_angstrom": [[5.911, 7.919, 11.516], [4.009, 0.845, 5.769], [10.205, 1.523, 12.948], [4.506, 9.771, 5.884], [3.148, 3.468, 6.236], [2.521, 4.906, 6.833], [3.571, 5.071, 9.782], [8.874, 3.0, 9.242], [4.535, 10.428, 12.19], [10.272, 5.998, 10.687], [7.827, 1.708, 11.876], [9.649, 9.387, 14.766], [2.383, 5.795, 10.572], [9.008, 6.847, 12.776], [5.776, 4.236, 13.791], [4.399, 2.02, 8.129], [7.486, 9.611, 6.075], [4.098, 2.092, 9.758], [9.882, 4.56, 16.283], [3.028, 1.118, 10.523], [7.599, 0.101, 15.381], [7.993, 0.663, 5.934], [10.472, 0.589, 6.318], [8.596, 8.468, 5.661], [4.963, 9.226, 11.191], [7.594, 6.309, 10.488], [9.773, 7.464, 6.217], [3.448, 8.718, 5.173], [9.188, 4.302, 8.346], [3.056, 0.691, 12.126], [3.411, 1.947, 6.831], [8.976, 6.894, 11.157], [0.634, 7.739, 5.327], [9.324, 2.452, 11.954], [2.069, 1.305, 7.49], [1.914, 9.956, 12.155], [1.438, 7.445, 12.307], [8.33, 9.162, 15.746], [1.122, 5.919, 11.565], [7.453, 3.362, 9.926], [2.666, 6.396, 6.125], [0.243, 10.16, 8.714], [9.24, 8.326, 10.295], [3.479, 3.523, 10.171], [9.05, 3.913, 12.506], [9.349, 5.873, 6.144], [5.656, 9.816, 9.827], [2.052, 8.59, 11.261], [1.282, 8.273, 9.899], [8.902, 1.745, 8.212], [5.484, 1.901, 10.538], [9.834, 4.478, 6.858], [4.997, 5.586, 10.355], [6.706, 2.685, 11.201], [9.903, 2.58, 10.43], [1.863, 9.152, 7.013], [10.144, 7.732, 7.794], [6.03, 9.548, 5.302], [9.42, 3.087, 6.052], [0.948, 4.583, 7.006], [9.185, 1.55, 6.612], [3.348, 5.159, 8.19], [6.066, 6.793, 10.3], [7.209, 9.273, 7.638], [2.166, 7.961, 5.898], [2.377, 9.696, 15.164], [10.388, 8.617, 9.158], [6.133, 3.725, 12.297], [1.078, 0.036, 7.374], [4.611, 9.432, 7.482], [5.838, 8.989, 8.436], [5.655, 7.423, 8.824], [1.983, 6.233, 14.853], [3.583, 8.443, 10.834], [1.763, 4.19, 23.775], [5.874, 6.202, 18.051], [4.36, 7.852, 16.349], [4.202, 0.681, 23.825], [7.163, 9.343, 19.669], [2.048, 3.653, 15.71], [1.798, 2.444, 21.818], [5.759, 2.148, 18.016], [1.762, 0.69, 23.771], [7.014, 7.685, 23.776], [8.274, 2.641, 14.94], [5.639, 4.185, 22.302], [0.391, 4.187, 22.3], [8.308, 5.934, 23.4], [2.842, 6.021, 17.937], [7.032, 2.398, 19.518], [3.138, 7.654, 19.955], [1.8, 6.071, 19.696], [0.58, 7.749, 20.104], [4.204, 4.183, 23.826], [5.639, 0.683, 22.303], [9.452, 0.686, 23.827], [0.25, 5.86, 18.402], [1.8, 9.435, 21.817], [8.295, 7.595, 19.3], [9.455, 4.185, 23.825], [0.565, 0.719, 20.061], [8.778, 9.404, 17.346], [9.771, 2.438, 22.01], [3.286, 9.428, 18.162], [5.861, 7.664, 20.189], [8.306, 9.433, 23.401], [9.776, 9.438, 22.012], [4.523, 2.433, 22.012], [2.033, 9.434, 19.737], [8.303, 2.228, 17.617], [7.049, 5.936, 21.816], [9.774, 5.936, 22.006], [7.566, 7.791, 15.584], [10.02, 7.785, 18.192], [0.596, 9.505, 18.26], [1.83, 2.278, 19.646], [8.305, 2.435, 23.402], [4.524, 9.432, 22.009], [7.05, 9.43, 21.818], [7.014, 4.187, 23.772], [1.764, 7.684, 23.769], [4.447, 0.594, 18.471], [1.8, 5.932, 21.813], [6.979, 5.886, 19.599], [2.818, 1.872, 17.902], [4.524, 5.933, 22.009], [0.388, 0.689, 22.302], [5.866, 0.714, 20.144], [4.499, 0.484, 16.196], [6.036, 4.117, 20.17], [9.88, 0.674, 18.2], [1.382, 5.48, 16.538], [9.456, 7.684, 23.822], [8.346, 0.538, 19.532], [0.391, 7.684, 22.297], [5.642, 7.683, 22.302], [3.055, 5.932, 23.398], [3.054, 2.435, 23.401], [4.204, 7.682, 23.826], [4.484, 7.643, 18.38], [3.056, 9.432, 23.4], [7.048, 2.434, 21.819], [7.011, 0.684, 23.772], [9.388, 1.075, 14.68], [8.991, 5.06, 14.117], [0.144, 2.649, 18.425], [2.352, 1.495, 15.799], [5.74, 7.022, 14.866], [0.186, 1.117, 16.202], [3.156, 0.672, 20.084], [4.563, 5.344, 13.751], [5.807, 9.403, 18.253], [0.998, 8.18, 14.52], [8.327, 4.353, 18.99], [5.255, 3.034, 14.732], [1.401, 4.165, 20.17], [1.126, 4.814, 12.702], [2.827, 1.782, 13.315], [9.372, 3.696, 17.709], [2.751, 4.191, 13.814], [4.097, 9.391, 15.449], [6.944, 5.164, 14.461], [6.517, 1.89, 15.962], [0.204, 7.322, 16.339], [5.042, 8.836, 14.123]]}, "structure_after_r2SCAN": {"cell_angstrom": [10.5, 10.5, 29.0], "elements": "O O O Si O Si Si Si O O O O O O Si O Si Si O O O O O O Si O Si O O Si Si Si O Si O O O Si Si O O O O O O O O Si O O O Si O Si O O O O O O Si O Si O Si O Si O Si O Si O O O O O O O Hf O O O O O O Hf Hf Hf O Hf O Hf O O Hf O O O O O O O O O O Hf O O Hf O O O O Hf O Hf Hf O O O O Hf O Hf O O Hf O O O Hf Hf O O Hf Hf Hf Hf O Hf Hf O O Hf Lu O Lu Lu O O O O Lu O O O O O Ge Lu Ge O Lu O O", "tags": "101000111111111001111000110001010101111100111011101011100000001001110000112112112122122211111222121211211222112211112222212112211111212222212221111111111111111111111", "positions_angstrom": [[5.908, 7.724, 11.588], [4.009, 0.845, 5.769], [10.149, 1.453, 12.922], [4.506, 9.771, 5.884], [3.148, 3.468, 6.236], [2.521, 4.906, 6.833], [3.668, 4.974, 9.744], [8.876, 3.005, 9.237], [4.508, 10.351, 12.098], [10.284, 5.87, 10.46], [7.908, 1.618, 11.766], [9.181, 8.985, 14.321], [2.484, 5.774, 10.431], [9.168, 6.783, 12.641], [5.462, 3.862, 13.574], [4.399, 2.02, 8.129], [7.486, 9.611, 6.075], [4.115, 1.999, 9.732], [9.394, 3.854, 15.909], [2.999, 1.004, 10.39], [6.982, -0.523, 14.846], [7.993, 0.663, 5.934], [10.472, 0.589, 6.318], [8.596, 8.468, 5.661], [4.946, 9.059, 11.219], [7.657, 6.296, 10.408], [9.773, 7.464, 6.217], [3.448, 8.718, 5.173], [9.188, 4.302, 8.346], [2.962, 0.442, 11.931], [3.411, 1.947, 6.831], [9.08, 6.818, 11.017], [0.634, 7.739, 5.327], [9.338, 2.519, 12.001], [2.069, 1.305, 7.49], [1.86, 9.719, 11.904], [1.404, 7.17, 12.098], [7.837, 8.64, 15.197], [1.148, 5.657, 11.302], [7.404, 3.288, 9.847], [2.666, 6.396, 6.125], [0.243, 10.16, 8.714], [9.342, 8.302, 10.298], [3.562, 3.44, 10.198], [8.994, 3.879, 12.735], [9.349, 5.873, 6.144], [5.722, 9.673, 9.9], [2.089, 8.323, 11.105], [1.364, 8.131, 9.702], [8.902, 1.745, 8.212], [5.52, 1.669, 10.417], [9.834, 4.478, 6.858], [5.118, 5.46, 10.268], [6.716, 2.486, 11.071], [9.894, 2.723, 10.468], [1.863, 9.152, 7.013], [10.144, 7.732, 7.794], [6.03, 9.548, 5.302], [9.42, 3.087, 6.052], [0.948, 4.583, 7.006], [9.185, 1.55, 6.612], [3.348, 5.159, 8.19], [6.115, 6.714, 10.234], [7.209, 9.273, 7.638], [2.166, 7.961, 5.898], [1.66, 9.104, 14.914], [10.443, 8.606, 9.123], [6.06, 3.453, 12.154], [1.078, 0.036, 7.374], [4.611, 9.432, 7.482], [5.838, 8.989, 8.436], [5.655, 7.423, 8.824], [1.522, 5.72, 14.512], [3.644, 8.246, 10.723], [1.342, 3.432, 23.265], [5.375, 5.431, 17.572], [4.057, 7.27, 15.765], [3.781, -0.077, 23.315], [6.666, 8.601, 19.158], [1.592, 3.076, 15.366], [1.377, 1.685, 21.308], [5.225, 1.431, 17.564], [1.341, -0.068, 23.261], [6.594, 6.926, 23.266], [7.633, 2.022, 14.618], [5.218, 3.426, 21.792], [-0.03, 3.428, 21.789], [7.887, 5.175, 22.889], [2.406, 5.397, 17.4], [6.542, 1.64, 19.025], [2.722, 6.95, 19.443], [1.392, 5.382, 19.184], [0.132, 7.029, 19.617], [3.784, 3.425, 23.316], [5.218, -0.076, 21.793], [9.031, -0.072, 23.317], [-0.157, 5.229, 17.902], [1.379, 8.676, 21.307], [7.816, 6.854, 18.755], [9.034, 3.427, 23.315], [0.126, -0.068, 19.55], [8.24, 8.721, 16.816], [9.35, 1.68, 21.499], [2.782, 8.684, 17.606], [5.415, 6.922, 19.686], [7.885, 8.675, 22.891], [9.355, 8.68, 21.502], [4.102, 1.675, 21.502], [1.556, 8.685, 19.204], [7.782, 1.459, 17.22], [6.628, 5.177, 21.306], [9.353, 5.177, 21.496], [7.155, 7.249, 14.829], [9.483, 7.061, 17.661], [0.093, 8.733, 17.712], [1.375, 1.537, 19.145], [7.884, 1.677, 22.892], [4.103, 8.674, 21.499], [6.63, 8.671, 21.308], [6.593, 3.429, 23.262], [1.343, 6.926, 23.259], [3.958, -0.154, 17.968], [1.379, 5.174, 21.303], [6.493, 5.13, 19.097], [2.315, 1.148, 17.42], [4.104, 5.174, 21.499], [-0.033, -0.07, 21.792], [5.405, -0.05, 19.646], [3.947, -0.166, 15.696], [5.56, 3.364, 19.682], [9.388, -0.064, 17.737], [0.904, 4.804, 16.075], [9.035, 6.925, 23.312], [7.883, -0.245, 19.08], [-0.03, 6.926, 21.787], [5.222, 6.924, 21.792], [2.634, 5.174, 22.888], [2.633, 1.676, 22.89], [3.783, 6.924, 23.316], [4.023, 6.888, 17.805], [2.635, 8.673, 22.89], [6.627, 1.675, 21.309], [6.59, -0.075, 23.262], [8.861, 0.627, 14.226], [8.501, 5.231, 14.236], [-0.391, 1.923, 18.074], [1.744, 0.905, 15.34], [5.245, 6.723, 13.961], [-0.414, 0.577, 15.814], [2.704, -0.093, 19.577], [4.231, 4.937, 13.258], [5.312, 8.677, 17.752], [0.375, 7.573, 14.046], [7.855, 3.651, 18.509], [4.749, 2.685, 14.409], [1.1, 3.448, 19.6], [1.173, 4.357, 12.168], [2.573, 1.433, 13.142], [8.86, 2.913, 17.249], [2.511, 3.664, 13.522], [3.379, 8.762, 15.025], [6.481, 4.829, 14.359], [5.89, 1.242, 15.494], [-0.67, 6.491, 15.7], [3.939, 8.306, 13.45]]}, "run_times": ["melt and quench of 2 cells with the learned potential PET-MAD, 64 runs (165 atoms): 2,014 to 6,081 s each on 4 vCPUs (AMD EPYC, Intel Xeon).", "r²SCAN relaxation, 128 runs (165 atoms): 111 to 1,196 s each on 16 vCPUs (AMD EPYC, Intel Xeon).", "HSE06 single point, 4 runs (165 atoms): 721 to 975 s each on 16 vCPUs (AMD EPYC, Intel Xeon)."]}